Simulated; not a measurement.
{"formula": "MgPd", "space_group": "P4/mmm", "property": "optical response and colour of a metal", "method": {"name": "r²SCAN", "program": "dft", "known_error": "In our tests on 21 metals, its reflectance near 633 nm missed the measured one by 4 percentage points in the median, but by 19 to 28 in copper, TiN and AuAl₂, and in an earlier test by 38 in VN."}, "notes": ["The spectrum is that of independent particles, without local fields or spin–orbit coupling. The free electrons' damping isn't calculated, but taken as 0.1 eV. The transitions between bands are smeared by 0.1 eV, and their lifetimes, which would smooth peaks and dips, are left out.", "A reflectance is a flat surface's at normal incidence, and the colour is that of its mirror reflection in daylight. They and ε are means over polarisations. The film is free-standing and has that mean ε, and the sunlight is AM1.5G. The sphere is far smaller than the wavelength, and a value for a range is a mean over photon energy.", "The lowest plasmon is taken as the first energy at which ε₁ rises through zero with an ε₂ under 2, or under 5 if that zero is sharp. The strongest peak of energy loss can lie far higher. Over 8 eV ε₁ often grazes zero, so the plasmon can be many eV wide, and another zero could have counted. Its energy hasn't been tested against measurement."], "caution": "The crystal's structure or ground state is in some doubt; see the notes after the results.", "values": {"unscreened_plasma_energy_of_free_electrons_eV": 7.56, "least_unscreened_plasma_energy_over_polarisations_eV": 6.19, "polarisation_of_plasmon_and_onset": "across c", "lowest_plasmon_eV": 12.29, "interband_onset_eV": null, "reflectance_percent": {"450 nm": 52, "550 nm": 63, "633 nm": 69, "650 nm": 71}, "permittivity_at_633_nm": {"ε1": -9.3, "ε2": 8.7}, "interband_ε2": {"0.5 eV": 23, "0.75 eV": 14, "1 eV": 10, "1.25 eV": 7.7, "1.5 eV": 6.7, "2 eV": 8.0, "3 eV": 7.1, "5 eV": 3.9}, "plasmonic_quality_−ε1/ε2_at_633_nm": 1.1, "colour_CIELAB": {"L*": 84, "a*": 1, "b*": 10, "C*": 10}, "sunlight_absorbed_by_an_opaque_piece_percent": 25, "daylight_through_a_10_nm_film_percent": 42, "width_of_hyperbolic_range_eV": 0.0, "absorption_of_a_small_sphere_in_water_um2_per_um3": {"400 to 700 nm": 31, "700 to 1350 nm": 3.1}, "mean_interband_ε2_from_800_to_2500_nm": 11}, "structure": {"cell": {"a": 3.204, "c": 3.056}, "sites": [["Mg", "1a", 0, 0, 0], ["Pd", "1d", 0.5, 0.5, 0.5]], "relaxed_in": "r²SCAN", "starting_structure": "a calculated one from the Open Quantum Materials Database"}, "ground_state": {"method": "r²SCAN", "program": "dft", "energy_above_hull_meV_per_atom": 0, "magnetic_order": "none"}, "notes_on_the_results": {"notes": ["The free electrons' plasma energy is 7.56 eV (8.2 across c and 6.2 along c). The plasmon is given for light polarised across c, where the crystal conducts best. That polarisation's ε₁ first rises through zero at 6.89 eV, but with an ε₂ of 2.0 that is too damped to count as a plasmon. With such a loss a zero counts only if its width is under a fifth of its energy, and this one's width is 3.95 eV. The lowest zero that is sharp, or has little loss, is the plasmon at 12.29 eV.", "For light polarised across c, the ε₂ of the transitions between bands is already over 1 at 0.3 eV, the lowest energy that is looked at, so no onset is given. A clear window, in which it stays under 1 just above the plasmon, is looked for only where the plasmon lies under 5 eV.", "At 633 nm, depending on the polarisation, it reflects 73% across c and 63% along c, a contrast of 9 points by the unrounded values.", "The absorption of a small sphere of it in water has no strong, clear peak between 0.5 and 5 eV, but rises to 118 μm² per μm³ by 5 eV. The sphere's plasmon needs ε₁ near −3.5 and a small ε₂.", "The remaining notes are on the crystal's structure and ground state.", "The crystal's relaxation moved far from the starting structure."]}, "run_times": {"this_property": ["r²SCAN single point with independent-particle optics (2 atoms, 1,792 k-points, 448-point k-mesh for the optics, 31 bands, k·p interpolation between the k-points): 15 s on 4 vCPUs (AMD EPYC)."]}}